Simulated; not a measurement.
{"formula": "Sc3SiN", "space_group": "Cmcm", "property": "Bader charges", "method": {"name": "r²SCAN, with Bader's analysis of the density", "program": "our DFT code", "known_error": "In our tests on over 100 crystals, our DFT code's and VASP's mean charges of an element differed by 0.01 e in the median, and by about 0.3 e at most, in perchlorates, where our DFT code's match a calculation with all the electrons."}, "notes": ["Sites are numbered by element in the order of the structure's list, and are given only where an element's atoms differ by 0.05 e or more.", "A Bader charge is not an oxidation state: in a salt it's usually smaller, and in an alloy it also counts how the atoms share the space.", "Our own script averages the atoms' charges, and gives any maximum of the density on a bond between two like atoms of a non-metal or metalloid to those atoms.", "Electrons between the atoms, as in an electride, count as an atom's unless the density has a maximum there."], "caution": "The crystal's structure or ground state is in some doubt; see the notes after the results.", "values": {"mean_charges_e": {"Sc": 1.4, "Si": -2.18, "N": -2.03}, "charges_of_unlike_sites_e": {"Sc1": 1.19, "Sc2": 1.5}, "mean_basin_volumes_Å3": {"Sc": 12.2, "Si": 30.8, "N": 14.9}}, "structure": {"cell": {"a": 3.347, "b": 11.361, "c": 8.646}, "sites": [["Sc", "4c", 0, 0.0482, 0.25], ["Sc", "8f", 0, 0.3739, 0.0467], ["Si", "4c", 0, 0.7453, 0.25], ["N", "4a", 0, 0, 0]], "relaxed_in": "r²SCAN", "starting_structure": "a calculated one from the Alexandria database"}, "ground_state": {"method": "r²SCAN", "program": "our DFT code", "energy_above_hull_meV_per_atom": 72, "magnetic_order": "ferromagnetic", "kind_of_order_is_decided_in_this_method": false}, "notes_on_the_results": {"notes": ["The remaining notes are on the crystal's structure and ground state.", "The magnetic order is undecided, since the lowest states are too close to rank with confidence. DFT often gives a metal weak moments that the real one lacks, so this one's may not be real."]}, "run_times": {"this_property": ["Our DFT code, r²SCAN single point with Bader charges (10 atoms, 600 k-points, spin-polarised): 35 s on 16 vCPUs (AMD EPYC)."]}}